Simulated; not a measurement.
{"formula": "MgBe2H6", "space_group": "Ibam", "property": "orbital make-up of the electronic states", "method": {"name": "r²SCAN, with Löwdin's projections of the states", "program": "our DFT code", "known_error": "In our tests on 61 crystals, our DFT code and VASP agreed within 0.05 eV on a centre and 1 point on a share nine times in ten, but another choice of orbitals often changes a share by 10 to 60% of itself, and typically moves a centre by 0.1 eV, or by 0.3 for an early metal's d and 0.7 for a metal's p."}, "notes": ["Our DFT code projects the states on free atoms' orbitals, made orthogonal by Löwdin's method, and our own script averages over energy, so counts and shares are approximate.", "A shell's centre is the mean energy of the middle 80% of its filled states, over all its element's atoms, and its marks are the means around their 10% and 90% points. Its count includes its share of the bonds, so a formally empty shell has one too.", "Energies are from the valence-band top, and states are counted down to −12 eV. A shell may have gaps between its marks, so its centre is a mean and needn't be a level. Weight in a distant band can pull a mark far out, and the centre too.", "The shares of the highest filled and the lowest empty state are means over any states that are degenerate with them. Those within 0.3 eV can differ, since a flatter band nearby can outweigh that state.", "The remaining notes are on the crystal's structure and ground state.", "The gap in r²SCAN is typically 20 to 30% too narrow, by our tests."], "caution": "Some of these results are doubtful; see the notes after them.", "structure": {"cell": {"a": 4.102, "b": 9.726, "c": 8.658}, "sites": [["Mg", "4a", 0, 0, 0.25], ["Be", "8j", 0.1837, 0.1766, 0], ["H", "8j", 0.1689, 0.8109, 0], ["H", "16k", 0.2267, 0.3959, 0.3652]], "relaxed_in": "r²SCAN", "starting_structure": "a calculated one from the Alexandria database"}, "values": {"filled_shells": {"H 1s": {"electrons_per_atom": 1.2, "centre_eV": -1.91, "lower_mark_eV": -4.9, "upper_mark_eV": -0.5}}, "shares_within_0.3_eV_of_the_valence_band_top_percent": {"H 1s": 72, "the rest": 28}, "shares_within_0.3_eV_of_the_conduction_band_bottom_percent": {"H 1s": 18, "the rest": 82}, "shares_of_the_highest_filled_state_percent": {"H 1s": 74, "the rest": 26}, "shares_of_the_lowest_empty_state_percent": {"H 1s": 18, "the rest": 82}}, "ground_state": {"method": "r²SCAN", "program": "our DFT code", "energy_above_hull_meV_per_atom": 22, "magnetic_order": "none"}, "notes_on_the_results": {"notes": ["The rest of the states lies in shells that aren't named, such as most elements' outer s, or in no orbital, as between the atoms. At the conduction-band bottom it is so large that the named shells are a poor description. Most metals' empty p shells aren't projected on, so their neighbours' counts and shares take in part of that weight."]}, "run_times": {"this_property": ["Our DFT code, r²SCAN single point with density of states (18 atoms, 7×7×7 k-mesh, 15×15×15 k-mesh for the density of states): 13 s on 16 vCPUs (Intel Xeon)."]}}